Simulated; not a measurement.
{"formula": "La2IrPd3Sb4", "space_group": "P-4m2", "property": "plasma frequency and Fermi velocity", "method": {"name": "r²SCAN", "program": "The DFT code and BoltzTraP2 26.3.1", "known_error": "In our tests on 28 metals, its plasma frequencies missed the measured ones by 13% in the median and were mostly too high, most of all in the magnets Fe and FeSn, at 1.7 and 2.6 times the measured."}, "notes": ["BoltzTraP2 interpolated the bands from 1470 irreducible k-points. The sums over the Fermi surface are at 300 K, without spin–orbit coupling. The plasma frequency is Drude's, unscreened. All electrons are taken to have one mean free path λ, which isn't calculated. Correlations that make electrons heavier are left out."], "structure": {"cell": {"a": 4.651, "c": 10.513}, "sites": [["La", "2g", 0, 0.5, 0.2379], ["Ir", "1a", 0, 0, 0], ["Pd", "1b", 0.5, 0.5, 0], ["Pd", "2g", 0, 0.5, 0.6276], ["Sb", "1c", 0.5, 0.5, 0.5], ["Sb", "1d", 0, 0, 0.5], ["Sb", "2g", 0, 0.5, 0.875]], "relaxed_in": "r²SCAN", "starting_structure": "a calculated one from the Alexandria database"}, "values": {"plasma_frequency_eV": 3.46, "rms_fermi_velocity_1e5_m_per_s": 4.82, "resistivity_times_mean_free_path_1e-16_ohm_m2": 21.5, "lowest_plasma_frequency_eV": 2.72, "highest_plasma_frequency_eV": 3.78, "resistivity_times_mean_free_path_along_best_axis_1e-16_ohm_m2": 17.9, "resistivity_times_mean_free_path_along_worst_axis_1e-16_ohm_m2": 35.7}, "ground_state": {"method": "r²SCAN", "program": "dft", "energy_above_hull_meV_per_atom": 67, "magnetic_order": "none"}, "notes_on_the_results": {"notes": ["The plasma frequency is 3.78 eV in the ab plane and 2.72 along c, with a root mean square of 3.46. On their own k-mesh, these sums have 0.45 states per eV and atom at the Fermi level.", "The resistivity times λ is 17.9 × 10⁻¹⁶ Ω m² in the ab plane and 35.7 along c, with a harmonic mean of 21.5."]}, "run_times": {"this_property": ["r²SCAN single point with band energies (10 atoms, 196 k-points, bands at 40 k-points): 25 s on 4 vCPUs (AMD EPYC).", "r²SCAN single point with band energies, 9 runs (10 atoms, 196 k-points): from 14 s (bands at 105 k-points) to 46 s (bands at 735 k-points) on 16 vCPUs (AMD EPYC), summing to 5.0 min.", "BoltzTraP2, band interpolation and Boltzmann transport, 5 runs (10 atoms, 6 bands): from 3 s (40 irreducible k-points) to 21 s (1,470 irreducible k-points) on 4 vCPUs (AMD EPYC), summing to 39 s.", "Together these used 84 vCPU-minutes."]}}